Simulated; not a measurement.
{"material": "LaPt2Si2", "space_group": "P4/nmm (129)", "method": "Plane-wave PAW DFT in our DFT code, on a perfect, fully ordered crystal, which may really be disordered, or stable only at another pressure or temperature. The main method, r²SCAN, relaxed it at 0 K within its space group, and searched its primitive cell for a lower electronic or magnetic state. Its Fermi surface is in r²SCAN, PBEsol, LAK (the meta-GGA of Lebeda, Aschebrock and Kümmel), HSE06 and r²SCAN with spin–orbit coupling, all from that structure and any moments, with no further search. Spin–orbit coupling is left out unless it's named. The interpolated bands were cut into sheets at a row of energies, for a thermal mean at 295 K, and Chambers's formula was summed over the electrons' semiclassical orbits on them, without magnetic breakdown. Except in any section on phonons, the scattering isn't calculated. Every state is assumed to have either the same mean free path λ or the same relaxation time, whose size then cancels from the weak-field Hall coefficient.", "definitions": "The Hall tensor R is that of E = (R B) × J, and is negative for electrons. Its mean is a third of its trace. The Hall density is 1/|eR|, from that mean, and counts the carriers only for a single round pocket. ρλ is the resistivity times an equal path, and its mean is that of the mean conductivity. The Hall mobility is the size of the mean R over the mean resistivity, so in an anisotropic metal it mixes directions. It's left out where the anisotropy is extreme, or puts it above the mobility for every choice of axes. The ballistic conductance is per area of the named plane. x lies along a, y in the plane of a and b, and z at right angles to both.", "tests": "Our tests, as shares of a Hall tensor's largest component (or of 0.5e-10 m³/C, if that is more), for assumed scattering: in the main method, finer meshes and sheets moved about 4,000 metals' tensors at 0 K by a median 0.3%, about one in 100 by over 10%, and the worst by 56%. Our own sum over the triangles stands in for the orbits where the usual sheets failed, where ρλ differs over tenfold between directions, or where the tensors at 0 and 295 K lie very far apart. In PBEsol, VASP with BoltzTraP2 repeated 131 cells of up to 8 atoms within a median 2.5% for equal paths and 5% for equal times, though a tenth were over about 20% off, and the worst 73%. The finer settings moved the mean transverse magnetoresistance at 100 T nm by a median 0.3% of itself and up to 20%, where it's over 0.001%. HSE06's k-mesh is twice as coarse as the others', and neither it nor the phonons' meshes were tested.", "lab_check": "Our Hall coefficients missed their lab check, which was fixed beforehand for equal paths. In 15 nonmagnetic compounds at room temperature, two of them silicides and none an aluminide, the main method's differed from the measured ones by a median 59%, with one sign wrong, and 5 of 14 elements' signs were wrong too. For equal times the compounds' differed by 57%, with no sign wrong. With the phonons' own scattering they differed by 39%, with no sign wrong, in the 14 that gave a value. Most of the measurements are of films or were read off figures, and three doubtful ones were left out. Other studies of three of our worst misses, which we looked for only afterwards, differ from those used by up to tenfold and lie nearer to ours, so these figures may overstate our errors up to twofold.", "doubts": ["Some of these results are doubtful; see the notes after them."], "with_the_phonons'_scattering": "Its phonons weren't calculated, so its stability is unchecked too.", "Hall_coefficient_at_295_K_for_assumed_scattering_1e-10_m3_C": {"r²SCAN": {"equal_mean_free_paths": {"field along a": -1.82, "field along c": 0.814, "mean": -0.94}, "equal_relaxation_times": {"field along a": 0.685, "field along c": -0.573, "mean": 0.266}}, "PBEsol": {"equal_mean_free_paths": {"field along a": -1.5, "field along c": 0.972, "mean": -0.677}, "equal_relaxation_times": {"field along a": 0.436, "field along c": -0.438, "mean": 0.145}}, "LAK": {"equal_mean_free_paths": {"field along a": -1.84, "field along c": 0.752, "mean": -0.974}, "equal_relaxation_times": {"field along a": 0.753, "field along c": -0.571, "mean": 0.312}}, "HSE06": {"equal_mean_free_paths": {"field along a": -0.863, "field along c": 0.622, "mean": -0.368}, "equal_relaxation_times": {"field along a": 1.38, "field along c": -0.682, "mean": 0.695}}, "r²SCAN with spin–orbit coupling": {"equal_mean_free_paths": {"field along a": -2.83, "field along c": 0.229, "mean": -1.81}, "equal_relaxation_times": {"field along a": -0.219, "field along c": -0.605, "mean": -0.348}}}, "its_mean_for_equal_paths": {"sign": "All 5 methods with a value have it negative, though they share that assumption.", "range_across_methods_1e-10_m3_C": 1.44, "as_percent_of_their_mean_size": 150.0, "equal_times_give_the_opposite_sign_in": ["r²SCAN", "PBEsol", "LAK", "HSE06"]}, "from_that_mean": {"r²SCAN with spin–orbit coupling": {"sign": "as of electrons", "Hall_density_1e22_per_cm3": 3.45, "Hall_density_per_atom": 0.631, "Hall_mobility_for_each_nm_of_path_cm2_V_s": 1.25}}, "by_band_in_r²SCAN_for_equal_paths": {"about": "The bands near the Fermi level, upwards in energy, but for those with next to no part. Two that a screw axis sticks together on a face of the zone count as one.", "bands": [{"percent_of_the_conductivity": 28.2, "part_of_the_mean_Hall_coefficient_1e-10_m3_C": 0.392}, {"percent_of_the_conductivity": 46.9, "part_of_the_mean_Hall_coefficient_1e-10_m3_C": -0.802}, {"percent_of_the_conductivity": 24.9, "part_of_the_mean_Hall_coefficient_1e-10_m3_C": -0.53}]}, "magnetoresistance": {"about": "The rise of the resistivity in a field, in % and to no finer than 0.001, for equal paths. It depends only on the field times the path. A mean is over fields and currents along x, y and z. These values have no lab check.", "transverse_mean": {"r²SCAN": {"100 T nm": 2.5, "1000 T nm": 60.0}, "PBEsol": {"100 T nm": 2.8, "1000 T nm": 62.0}, "LAK": {"100 T nm": 2.5, "1000 T nm": 60.0}, "HSE06": {"100 T nm": 2.2, "1000 T nm": 57.0}, "r²SCAN with spin–orbit coupling": {"100 T nm": 2.0, "1000 T nm": 57.0}}, "longitudinal_mean": {"r²SCAN": {"100 T nm": 0.97, "1000 T nm": 16.0}, "PBEsol": {"100 T nm": 1.0, "1000 T nm": 16.0}, "LAK": {"100 T nm": 0.98, "1000 T nm": 17.0}, "HSE06": {"100 T nm": 0.96, "1000 T nm": 17.0}, "r²SCAN with spin–orbit coupling": {"100 T nm": 0.87, "1000 T nm": 18.0}}, "in_r²SCAN_at_100_T_nm": {"field along x": {"current along x": 0.41, "current along y": 0.81, "current along z": 5.3}, "field along y": {"current along x": 0.81, "current along y": 0.41, "current along z": 5.3}, "field along z": {"current along x": 1.4, "current along y": 1.4, "current along z": 2.1}}}, "Fermi_surface": {"r²SCAN": {"rho_lambda_1e-16_ohm_m2": {"along a": 9.89, "along c": 37.1, "mean": 13.1}, "mean_speed_1e5_m_s": 5.69, "ballistic_conductance_1e15_S_m2": {"(001)": 0.296, "(100)": 0.687, "(110)": 0.673, "(101)": 0.643, "(111)": 0.649}}, "PBEsol": {"rho_lambda_1e-16_ohm_m2": {"along a": 9.88, "along c": 30.1, "mean": 12.7}, "mean_speed_1e5_m_s": 5.22, "ballistic_conductance_1e15_S_m2": {"(001)": 0.33, "(100)": 0.694, "(110)": 0.681, "(101)": 0.654, "(111)": 0.658}}, "LAK": {"rho_lambda_1e-16_ohm_m2": {"along a": 9.9, "along c": 37.9, "mean": 13.1}, "mean_speed_1e5_m_s": 5.83, "ballistic_conductance_1e15_S_m2": {"(001)": 0.292, "(100)": 0.686, "(110)": 0.672, "(101)": 0.641, "(111)": 0.647}}, "HSE06": {"rho_lambda_1e-16_ohm_m2": {"along a": 10.1, "along c": 38.2, "mean": 13.3}, "mean_speed_1e5_m_s": 6.72, "ballistic_conductance_1e15_S_m2": {"(001)": 0.291, "(100)": 0.674, "(110)": 0.661, "(101)": 0.63, "(111)": 0.637}}, "r²SCAN with spin–orbit coupling": {"rho_lambda_1e-16_ohm_m2": {"along a": 10.7, "along c": 50.7, "mean": 14.5}, "mean_speed_1e5_m_s": 5.21, "ballistic_conductance_1e15_S_m2": {"(001)": 0.232, "(100)": 0.624, "(110)": 0.622, "(101)": 0.581, "(111)": 0.598}}}, "at_0_K": {"Hall_coefficient_1e-10_m3_C": {"r²SCAN": {"equal_mean_free_paths": {"field along a": -2.91, "field along c": 0.673, "mean": -1.71}, "equal_relaxation_times": {"field along a": 0.077, "field along c": -0.658, "mean": -0.168}}}, "largest_change_of_a_component_with_finer_meshes_and_sheets_in_r²SCAN": {"equal_mean_free_paths": {"1e-10_m3_C": 0.068, "percent_of_the_largest_component": 2.3}, "equal_relaxation_times": {"1e-10_m3_C": 0.025, "percent_of_the_largest_component": 3.7}}}, "copper_calculated_likewise": {"Hall_coefficient_at_295_K_1e-10_m3_C": {"with_the_phonons'_scattering": {"r²SCAN": -0.399, "PBEsol": -0.389, "RPBE": -0.477}, "equal_mean_free_paths": {"r²SCAN": -0.357, "PBEsol": -0.358, "LAK": -0.35, "HSE06": -0.375}, "equal_relaxation_times": {"r²SCAN": -0.452, "PBEsol": -0.453, "LAK": -0.444, "HSE06": -0.472}}, "transverse_magnetoresistance_at_100_T_nm_percent": {"r²SCAN": 0.027, "PBEsol": 0.027, "LAK": 0.027, "HSE06": 0.028}}, "structure_in_r²SCAN": {"conventional_cell": {"lengths_A": [4.3032, 4.3032, 9.8789], "angles_deg": [90.0, 90.0, 90.0]}, "primitive_vectors_A": [[4.3032, 0.0, 0.0], [0.0, 4.3032, 0.0], [0.0, 0.0, 9.8789]], "fractional_sites": [["La", 0.5, 0.0, 0.256], ["La", 0.0, 0.5, 0.744], ["Pt", 0.0, 0.0, 0.0], ["Pt", 0.5, 0.5, 0.0], ["Pt", 0.5, 0.0, 0.6199], ["Pt", 0.0, 0.5, 0.3801], ["Si", 0.0, 0.0, 0.5], ["Si", 0.5, 0.5, 0.5], ["Si", 0.5, 0.0, 0.8713], ["Si", 0.0, 0.5, 0.1287]]}, "notes_on_the_results": {"doubts": ["In HSE06 the program warned of a possible lower state, with a gap or unpaired spins, though true metals can get that warning too. None was searched for.", "The mean Hall coefficient's sign depends on the scattering: r²SCAN's for equal paths is the opposite of that for equal times, and so may be wrong.", "In r²SCAN its ρλ differs 3.7-fold between directions, so a polycrystal's Hall coefficient can lie far from this mean."]}, "run_times": ["r²SCAN relaxation of the crystal, with a search for lower electronic states, in our DFT code (10 atoms): 389 s on 32 vCPUs (Intel Xeon).", "r²SCAN Fermi sheets at 295 K, with their orbits in a magnetic field, in our DFT code (10 atoms): 271 s on 16 vCPUs (Intel Xeon).", "r²SCAN Fermi sheets at 0 K, with their orbits in a magnetic field, in our DFT code, 2 runs (10 atoms): 56 to 94 s each on 16 vCPUs (AMD EPYC 9755, Intel Xeon).", "PBEsol Fermi sheets at 295 K, with their orbits in a magnetic field, in our DFT code (10 atoms): 450 s on 16 vCPUs (Intel Xeon).", "LAK Fermi sheets at 295 K, with their orbits in a magnetic field, in our DFT code (10 atoms): 242 s on 16 vCPUs (Intel Xeon).", "HSE06 Fermi sheets at 295 K, with their orbits in a magnetic field, in our DFT code (10 atoms): 139 s on 16 vCPUs (AMD EPYC).", "r²SCAN with spin–orbit coupling Fermi sheets at 295 K, with their orbits in a magnetic field, in our DFT code (10 atoms): 214 s on 16 vCPUs (Intel Xeon)."]}